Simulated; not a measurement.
{"formula": "LiNbTeO6", "space_group": "R3", "property": "spin–orbit splittings at the band edges", "method": {"name": "r²SCAN with spin–orbit coupling", "program": "dft", "known_error": "In our tests on 11 semiconductors with no atom heavier than tellurium, r²SCAN's split-off energies were typically 5% under the measured ones (in Carrier and Wei, arXiv:cond-mat/0403409), while its gaps are usually too narrow, and its spin splittings have had only one test against measurement (Sakano et al., arXiv:1205.3005)."}, "notes": ["The bands, and so the gap, were made self-consistent with spin–orbit coupling, with no atom moved.", "Coordinates of k are in the reciprocal axes of the conventional cell.", "The remaining notes are on the crystal's structure and ground state.", "The gap in r²SCAN is typically 20 to 30% too narrow, by our tests."], "structure": {"cell": {"a": 5.124, "c": 13.467}, "sites": [["Li", "3a", 0, 0, 0], ["Nb", "3a", 0, 0, 0.2793], ["Te", "3a", 0, 0, 0.7802], ["O", "9b", 0.0138, 0.4075, 0.5365], ["O", "9b", 0.0444, 0.705, 0.3696]], "relaxed_in": "r²SCAN", "starting_structure": "a calculated one, made by putting other elements into a structure from the Materials Project or the Crystallography Open Database and relaxing it with the learned potential PET-OMat"}, "values": {"r²SCAN_gap_without_the_coupling_eV": 2.91, "r²SCAN_gap_with_the_coupling_eV": 2.91, "valence_top_at": "near k = (0.12, 0.06, 0.13)", "conduction_bottom_at": "near k = (0.5, −0.49, 1)", "valence_spin_splitting_meV": 3, "conduction_spin_splitting_meV": 1, "conduction_spin_splitting_coefficient_α_eV_Å": "under 0.05"}, "ground_state": {"method": "r²SCAN", "program": "dft", "energy_above_hull_meV_per_atom": 0, "magnetic_order": "none"}, "notes_on_the_results": {"notes": ["Without the coupling, neither edge is a threefold level that lies clear of the other bands, so no split-off energy is given.", "Spins at the valence edge: the band's two branches lie 2.7 meV apart. The edge is a valley away from the k-points at which time reversal makes them meet, so it has no linear coefficient. Of such points the band comes nearest to the edge at Γ, 8.0 meV lower, near which its branches part by 2αk, with α of 0.06 eV Å along [0 0 1] and next to nothing across it.", "Spins at the conduction edge: the band's two branches lie within 1 meV of each other. Near the zone-boundary point k = (0, 0.5, 1) they have no splitting that is linear in k, or one with a coefficient under 0.05 eV Å. The fit gives about 0.043, which is too small to be resolved here."]}, "run_times": {"this_property": ["r²SCAN+SOC single point with band energies (9 atoms, 98 k-points, with a search for the band edges over many further k-points): 15 s on 16 vCPUs (Intel Xeon)."]}}